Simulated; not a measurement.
{"formula": "Cu3CoSe4", "space_group": "P-43m", "property": "relaxed structure and formation energy", "method": {"name": "r²SCAN", "program": "dft", "known_error": "On magnetic metals in our tests, it missed measured formation enthalpies by 0.08 eV per atom and volumes by 2% on average. Its competing phases and elements may have used any of our builds. Put on one zero, their energies agreed within 0.13 meV per atom in nine of ten, but about one magnetic run in fifty ended in another state."}, "notes": ["A learned potential took the relaxation's first steps, and DFT finished it. No distortion of lower symmetry was looked for, except any that an order of spins or orbitals brings, so the crystal may be unstable against one.", "The hull is built from a list of measured and predicted phases of these elements, in the same method. Most of those were relaxed by a learned potential and then loosely by DFT, which in a few left the potential's cell as it was.", "In our tests the cohesive energies of 22 transition metals missed by 0.4 eV per atom on average, and a compound carries its elements' errors in proportion.", "The states at the Fermi level are averaged over about 0.1 eV.", "The formation energy is relative to fcc Cu, ferromagnetic fcc Co (lower in r²SCAN than its usual form) and trigonal Se.", "Our list of phases has no other structure of this formula, so none was compared.", "Without a U, r²SCAN can turn an insulating sulfide or selenide with moments into a metal, as r²SCAN did GaV₄S₈ in our tests, though most such metals had no gap in HSE06 either.", "r²SCAN can give a metal moments that are too large, or that the real one lacks, and can choose the wrong order."], "caution": "Some of these results are doubtful; see the notes after them.", "values": {"formation_energy_eV_per_atom": -0.209, "energy_above_hull_meV_per_atom": 59, "cohesive_energy_eV_per_atom": 3.52, "band_gap_eV": 0.0, "states_at_fermi_level_per_eV_per_atom": 0.38, "unenhanced_sommerfeld_coefficient_mJ_per_K2_per_mol_of_atoms": 0.9, "density_g_per_cm3": 5.72, "volume_Å3_per_atom": 20.53, "magnetic_order": "antiferromagnetic", "kind_of_order_is_decided_in_this_method": true, "net_moment_μB_per_formula_unit": 0.0, "dimensions_of_bonding": 3, "is_polar": false, "nearest_neighbours_Å": {"Cu–Se": 2.38, "Co–Se": 2.39}, "neighbours": {"Cu": "4 Se at 2.38 Å and 2 Co at 2.74 Å [CuSe₄ tetrahedron]", "Co": "4 Se at 2.39 Å and 6 Cu at 2.74 Å [CoSe₄ tetrahedron]", "Se": "3 Cu at 2.38 Å and 1 Co at 2.39 Å"}, "shortest_distances_of_other_pairs_Å": {"Cu–Cu": 3.87}, "lowest_mixture_of_other_formulas": [{"formula": "CuCo2Se4", "space_group": "Fd-3m", "share_of_atoms": 0.438, "formation_energy_eV_per_atom": -0.361, "structure_is_by_analogy": true}, {"formula": "Cu3Se2", "space_group": "P-42_1m", "share_of_atoms": 0.312, "formation_energy_eV_per_atom": -0.191, "structure_is_from": "the Materials Project"}, {"formula": "CuSe", "space_group": "P-3m1", "share_of_atoms": 0.25, "formation_energy_eV_per_atom": -0.203, "structure_is_from": "our own calculations"}], "energy_above_that_mixture_meV_per_atom": 59}, "structure": {"cell": {"a": 5.477}, "sites": [["Cu", "3c", 0, 0.5, 0.5], ["Co", "1b", 0.5, 0.5, 0.5], ["Se", "4e", 0.2484, 0.2484, 0.2484]], "relaxed_in": "r²SCAN", "before_relaxation": {"source": "a calculated one from the Alexandria database", "space_group": "P-43m", "cell": {"a": 5.571}, "sites": [["Cu", "3c", 0, 0.5, 0.5], ["Co", "1b", 0.5, 0.5, 0.5], ["Se", "4e", 0.2544, 0.2544, 0.2544]]}}, "notes_on_the_results": {"notes": ["Through its 4 Se, Cu shares edges with 2 Co, and corners with 8 Cu (Cu–Se–Cu 109°). Through its 4 Se, Co shares edges with 6 Cu.", "The Co ions lie on a symmetry axis and, by a rough count from the net moment, may have their d level partly filled. Uniform strains that split it led to no clearly lower state, but no run started from a Jahn–Teller distortion that alternates from ion to ion. So r²SCAN could have missed a gap that needs such a distortion, or an order of the orbitals or charges.", "In its magnetic order, a distortion strains the crystal by up to 2.3%, which is averaged out in the structure that is given."]}, "run_times": {"relaxation_and_ground_state": ["The learned potential PET-OMat, first guess at the structure, which DFT may not use (8 atoms): 12 s on 4 vCPUs (AMD EPYC).", "r²SCAN single point, 16 runs: from 10 s (8 atoms, 256 k-points, light settings) to 86 s (16 atoms, 75 k-points, spin-polarised, light settings) on 4 vCPUs (Intel Xeon), summing to 12 min.", "r²SCAN single point, 2 runs (16 atoms, 294 k-points, spin-polarised): 24 to 40 s each on 16 vCPUs.", "r²SCAN relaxation, 8 runs (spin-polarised): from 16 s (8 atoms, 9×9×9 k-mesh, 5 steps) to 84 s (16 atoms, 144 k-points, 6 steps) on 16 vCPUs, summing to 5.1 min.", "r²SCAN relaxation (8 atoms, 256 k-points, 7 steps): 42 s on 4 vCPUs (Intel Xeon).", "r²SCAN single point with band energies (16 atoms, 294 k-points, bands at 72 k-points, spin-polarised): 42 s on 16 vCPUs (AMD EPYC).", "Together these used 2.7 vCPU-hours."]}}